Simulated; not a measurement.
{"formula": "Nb3Mo5", "space_group": "Im-3m", "property": "electron–phonon coupling and superconductivity", "method": {"name": "Harmonic phonons and their coupling to the electrons by linear response in r²SCAN, without spin–orbit coupling, and then the isotropic Eliashberg equations, with an assumed μ* of 0.13, the conventional value (arXiv:cond-mat/9604124), which we take at the phonons' root mean square energy", "program": "dft", "known_error": "In our tests on 39 superconductors it gave 0.3 to 5.5 times the measured transition temperature, and typically 1.3 times, on 20 its λ was typically 1.5 times the value inferred from experiment, and a few metals that hardly superconduct, or don't, got transitions of up to 12 K."}, "notes": ["The mesh of phonons stands for a supercell 11 Å wide. The electrons' smearing of 0.4 eV, with which the phonons were calculated, can hide a weak charge-density wave. For the sums over the Fermi surface, the phonons and their coupling were interpolated onto a much denser mesh.", "A transition temperature of zero means that none was found down to 0.1 K."], "values": {"electron_phonon_coupling_lambda": 0.26, "lambda_by_the_element_that_moves": {"Nb": 0.09, "Mo": 0.17}, "three_lowest_branches_share_of_lambda_percent": 16, "most_strongly_coupled_share_of_the_zone_that_gives_half_of_lambda_percent": 41, "superconducting_temperature_K": 0.0, "superconducting_temperature_at_other_mu_star_K": {"0.10": 0, "0.16": 0}, "superconducting_temperature_anisotropic_K": 0.0, "sommerfeld_coefficient_with_phonon_enhancement_mJ_per_K2_per_mol_of_formula_units": 12, "states_of_both_spins_at_fermi_level_per_eV_per_atom": 0.5, "plasma_energy_eV": 7.8, "root_mean_square_fermi_speed_1e6_m_per_s": 0.87, "coupling_weighted_logarithmic_mean_phonon_energy_meV": 22, "coupling_weighted_root_mean_square_phonon_energy_meV": 24, "lambda_times_mean_square_phonon_energy_meV2": 150, "phonon_energy_below_which_half_of_lambda_lies_meV": 24, "highest_phonon_energy_meV": 33}, "structure": {"cell": {"a": 6.4}, "sites": [["Nb", "6b", 0, 0.5, 0.5], ["Mo", "2a", 0, 0, 0], ["Mo", "8c", 0.25, 0.25, 0.25]], "relaxed_in": "r²SCAN", "starting_structure": "a calculated one from the Alexandria database"}, "ground_state": {"method": "r²SCAN", "program": "dft", "energy_above_hull_meV_per_atom": 10, "magnetic_order": "none"}, "notes_on_the_results": {"notes": ["With an eighth of the points on the mesh for the Fermi surface, λ comes out within 1%. The full mesh's density of states is within 3% of the converged one. The phonons' own mesh wasn't refined."]}, "run_times": {"this_property": ["r²SCAN single point, 2 runs (8 atoms): 6 s (4×4×4 k-mesh) and 11 s (9×9×9 k-mesh) on 4 vCPUs (Intel Xeon).", "r²SCAN relaxation (8 atoms, 7×7×7 k-mesh, 3 steps): 12 s on 4 vCPUs (Intel Xeon).", "r²SCAN DFPT electron–phonon coupling with its ground state, Boltzmann resistivity and Eliashberg equations (8 atoms, 6×6×6 k-mesh, 2×2×2 q-mesh, 16×16×16 fine k- and q-mesh): 15 min on 16 vCPUs (Intel Xeon).", "Together these used 4.1 vCPU-hours."]}}